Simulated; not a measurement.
{"formula": "Nb3Al2C", "space_group": "P4_132", "property": "surface energy and work function", "of": {"face": "(1 0 0)", "termination": "Nb, with Al at 0.19 Å beneath it as cut"}, "method": {"name": "r²SCAN on a slab", "program": "dft", "known_error": "In our r²SCAN tests, work functions were 0.2 eV too low on average and up to 0.7 (37 faces of 16 crystals), and five elements' mean surface energies within 21% of measurement; compounds' are untested."}, "notes": ["The surface stress is rough: in our test on one face of a metal, it went from 0.8 to 1.9 N/m with the mesh and the thickness.", "The cut breaks 27.8 Nb–Al (2.92 to 3.03 Å), 15.9 Nb–Nb (2.95 to 3.00 Å), 7.9 Nb–C (2.22 Å) and 4.0 Al–Al (2.62 Å) bonds per nm², for the two new faces together.", "The slab is bare and stoichiometric. A learned potential (PET-OMat) chose its cut and starting positions, from which r²SCAN relaxed it. A reconstruction may have been missed, and no other thickness was tried."], "structure": {"cell": {"a": 7.095}, "sites": [["Nb", "12d", 0.125, 0.2055, 0.4555], ["Al", "8c", 0.0707, 0.0707, 0.0707], ["C", "4a", 0.375, 0.375, 0.375]], "relaxed_in": "r²SCAN", "starting_structure": "a calculated one from the Materials Project", "slab": {"atoms": 48, "thickness_A": 14.2, "surface_cell": {"a": 7.1, "b": 7.1, "gamma": 90.0}}}, "values": {"surface_energy_J_per_m2": 2.77, "work_function_eV": 3.9, "tensile_surface_stress_averaged_over_directions_N_per_m": 1.9, "outer_atoms_move_out_from_slab_middle_A": {"Nb": -0.13}}, "ground_state": {"method": "r²SCAN", "program": "dft", "energy_above_hull_meV_per_atom": 0, "magnetic_order": "none"}, "notes_on_the_results": {"notes": ["Another cut of this face gives 2.68 J/m²."]}, "run_times": {"this_property": ["The learned potential PET-OMat, first guess at the structure, which DFT may not use (24 atoms): 9 s on 4 vCPUs (AMD EPYC).", "The learned potential PET-OMat, screening and relaxations of candidate slabs, 4 runs: from 45 s (at most 112 atoms, 1 face) to 2.1 min (at most 200 atoms, 3 faces) on 16 vCPUs, summing to 6.1 min.", "r²SCAN relaxation in a fixed cell, 5 runs (cell with vacuum): from 4.9 min (72 atoms, 16 k-points, 6 steps) to 50 min (96 atoms, 16 k-points, 7 steps) on 16 vCPUs (AMD EPYC), summing to 89 min.", "r²SCAN single point, 9 runs: from 58 s (24 atoms, 576 k-points) to 15 min (96 atoms, 36 k-points, cell with vacuum) on 16 vCPUs, summing to 31 min.", "Together these used 34 vCPU-hours.", "These runs were for 5 cuts of its faces together."]}}